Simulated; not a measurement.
{"formula": "BiFe2InO6", "space_group": "R3", "property": "lattice thermal conductivity", "of": {"temperature_K": 300}, "method": {"name": "the phonons' Boltzmann equation with three-phonon, four-phonon and isotope scattering but none by spins, and wave-like tunnelling between branches, on forces from r²SCAN+U", "program": "The DFT code, phono3py 4.13 and FourPhonon 1.3, with our own scripts for the force constants", "known_error": "In our test of r²SCAN near 300 K on 44 crystals that are bonded in three dimensions, it lay typically 13% above single crystals' measured values and 50% above polycrystals', and one in ten was off by a factor of 2. None of those was a metal or a magnet, or held hydrogen."}, "notes": ["The crystal is taken as perfectly ordered, and any mixing of its elements on one kind of site, as in a solid solution, would usually lower the conductivity, and greatly if their masses differ widely.", "The conductivity is a mean over directions, for the perfect lattice as it is at 0 K, whether or not that survives to this temperature.", "The force constants were fitted to the forces in 142 randomly displaced supercells, with Born charges found by perturbation theory with PBEsol+U, on the crystal as relaxed in that, with a U of 3.5 eV on Fe.", "The forces are those of the ferrimagnetic state that was calculated, at 0 K. Heat that the spins carry is left out, and so is their scattering of phonons. That scattering would lower the lattice's part, above all where the spins are disordered. In our test at 300 K, MnF₂, MnO and MnTe, and NiO and Fe₂O₃ with a U, came out at 0.7 to 1.4 times their measured conductivities, but Cr₂O₃ at 3.4 times.", "The strongest bonds set the cubic forces' share, which says little of a loosely held atom.", "The carriers' medians are weighted by the heat that each mode carries, and that of the free path needn't be the product of the other two. These medians follow whichever modes still carry the heat, so more scattering can raise them.", "Branches are counted from the lowest at each wavevector.", "The phonons' mesh has 1,089 wavevectors, and a listed mode's share of the heat is that of all its equivalent wavevectors together. The modes nearest Γ also stand for the longer waves that the mesh misses, so their shares, and those of the lowest frequencies, depend on the mesh.", "Tunnelling between branches is in the conductivity, and is left out of the shares of the heat and of the medians.", "An element's sites are numbered in the order in which the structure lists them.", "The heat capacity and the diffusivity too are the vibrations' alone.", "Wavevectors q are in the reciprocal axes of the conventional cell.", "The vibrations are calculated without spin–orbit coupling, which can shift them with such heavy atoms.", "The remaining notes are on the crystal's structure and ground state.", "In our tests on oxides, the gap in r²SCAN with a U missed measured ones by 0.5 eV on average, and was about as often too wide as too narrow.", "r²SCAN+U can choose the wrong magnetic order, or give one to a crystal that really has none."], "values": {"conductivity_W_per_m_K": 4.5, "conductivity_by_axis_W_per_m_K": {"a": 4.7, "b": 4.7, "c": 4.0}, "isotopically_pure_conductivity_W_per_m_K": 4.5, "conductivity_in_100_nm_grains_W_per_m_K": 2.7, "conductivity_by_axis_within_one_100_nm_grain_W_per_m_K": {"a": 2.9, "b": 2.9, "c": 2.4}, "frequency_below_which_heat_is_carried_in_100_nm_grains_cm-1": {"50%": 58, "90%": 223}, "percent_of_heat_by_the_lowest_three_branches_in_100_nm_grains": 78, "lattice_thermal_diffusivity_mm2_per_s": 1.6, "isochoric_heat_capacity_MJ_per_m3_K": 2.83, "heat_carriers": {"median_free_path_nm": 67, "median_speed_km_per_s": 2.8, "median_lifetime_ps": 21, "percent_of_heat_capacity_that_carries_half_the_heat": 0.29}, "frequency_below_which_heat_is_carried_cm-1": {"50%": 44, "90%": 138}, "percent_of_heat_by_frequency_cm-1": {"0 to 25": 12, "25 to 50": 43, "50 to 75": 26, "75 to 100": 6, "100 to 125": 1, "125 to 150": 2, "150 to 175": 0, "175 to 200": 2, "200 to 225": 2, "225 to 250": 1, "over 250": 4}, "percent_of_heat_by_branch": {"1": 21, "2": 35, "3": 31, "4": 1, "5": 1, "6": 2, "7 to 30": 9}, "modes_that_carry_the_most_heat": [{"branch": 3, "at": "q = (1/11, 0, 0)", "equivalent_wavevectors": 6, "frequency_cm-1": 40, "speed_km_per_s": 5.9, "lifetime_ps": 39, "percent_of_heat": 10.4}, {"branch": 2, "at": "q = (1/11, 0, 0)", "equivalent_wavevectors": 6, "frequency_cm-1": 20, "speed_km_per_s": 3.1, "lifetime_ps": 83, "percent_of_heat": 6.2}, {"branch": 2, "at": "q = (1/11, 0, 1/3)", "equivalent_wavevectors": 6, "frequency_cm-1": 32, "speed_km_per_s": 3.0, "lifetime_ps": 63, "percent_of_heat": 4.4}, {"branch": 3, "at": "q = (0, 0, 1/3)", "equivalent_wavevectors": 2, "frequency_cm-1": 42, "speed_km_per_s": 5.0, "lifetime_ps": 43, "percent_of_heat": 3.9}, {"branch": 1, "at": "q = (1/11, 0, 0)", "equivalent_wavevectors": 6, "frequency_cm-1": 18, "speed_km_per_s": 2.8, "lifetime_ps": 62, "percent_of_heat": 3.7}, {"branch": 2, "at": "q = (0, 1/11, 1/3)", "equivalent_wavevectors": 6, "frequency_cm-1": 33, "speed_km_per_s": 3.0, "lifetime_ps": 50, "percent_of_heat": 3.7}, {"branch": 1, "at": "q = (0, 1/11, 1/3)", "equivalent_wavevectors": 6, "frequency_cm-1": 30, "speed_km_per_s": 2.9, "lifetime_ps": 50, "percent_of_heat": 3.4}, {"branch": 3, "at": "q = (1/11, 0, 1/3)", "equivalent_wavevectors": 6, "frequency_cm-1": 56, "speed_km_per_s": 4.9, "lifetime_ps": 17, "percent_of_heat": 3.4}], "heat_capacity_weighted_anharmonic_linewidth_percent_of_frequency": 3.3, "cubic_forces_at_classical_thermal_displacements_percent_of_harmonic": 16, "four_phonon_percent_of_heat_carrying_phonons_scattering": 6, "tunnelling_percent_of_conductivity": 11}, "structure": {"cell": {"a": 5.43, "c": 13.953}, "sites": [["Bi", "3a", 0, 0, 0], ["Fe", "3a", 0, 0, 0.2253], ["Fe", "3a", 0, 0, 0.7244], ["In", "3a", 0, 0, 0.5081], ["O", "9b", 0.0527, 0.7023, 0.7912], ["O", "9b", 0.0933, 0.3506, 0.2917]], "relaxed_in": "r²SCAN+U (U = 2.5 eV on Fe)", "starting_structure": "a calculated one from the Alexandria database"}, "ground_state": {"method": "r²SCAN+U", "program": "dft", "energy_above_hull_meV_per_atom": 52, "magnetic_order": "ferrimagnetic"}, "notes_on_the_results": {"notes": ["The conductivity would be 6% higher without four-phonon scattering, and unchanged in the relaxation-time approximation.", "Our own correction for the longest sound waves, which phono3py's mesh samples poorly, gives 17% of the conductivity.", "The grains' walls are taken to scatter every phonon. The conductivity in grains includes 0.47 W/(m K) of tunnelling, which was calculated again with the walls' scattering added to the modes' widths. The values by axis within one grain include tunnelling.", "Tunnelling isn't calculated again for the mean values without four-phonon scattering and with one isotope of each element, but is held at 0.47 W/(m K).", "By the fitted force constants, the lowest optical mode at Γ is 118 cm⁻¹, moving the atoms mostly along c, with 50% of its kinetic energy on Bi, 31% on In and 15% on Fe (14% on Fe2); and the lowest mode of the waves that double the cell, at q = (0, 1/2, 1), is 65 cm⁻¹, moving the atoms mostly perpendicular to c, with 80% of its kinetic energy on Bi and 12% on Fe. A mode can be low because its atoms are heavy, so these shares needn't show which atom is held most loosely.", "A separate calculation of its harmonic spectrum, by frozen waves, found no imaginary mode at its own wavevectors."]}, "run_times": {"this_property": ["Drawing of randomly displaced supercells: 1 s on 4 vCPUs (AMD EPYC).", "r²SCAN+U single point, 110 runs (spin-polarised): from 8 s (40 atoms, 12 k-points) to 23 s (50 atoms, 6 k-points) on 16 vCPUs (AMD EPYC), summing to 27 min.", "r²SCAN+U single point, 36 runs (30 atoms, spin-polarised): from 17 s (9 k-points) to 31 s (12 k-points) on 4 vCPUs (AMD EPYC), summing to 15 min.", "PBEsol+U single point, 2 runs (10 atoms, spin-polarised): 9 s (98 k-points) and 15 s (7×7×7 k-mesh) on 4 vCPUs (AMD EPYC).", "PBEsol+U relaxation (10 atoms, 98 k-points, spin-polarised, 6 steps): 18 s on 4 vCPUs (AMD EPYC).", "PBEsol+U single point with band energies (10 atoms, 7×7×7 k-mesh, bands at 91 k-points, spin-polarised): 21 s on 16 vCPUs (AMD EPYC).", "PBEsol+U single point with band energies (10 atoms, 7×7×7 k-mesh, bands at 34 k-points, spin-polarised): 25 s on 4 vCPUs (AMD EPYC).", "PBEsol+U DFPT permittivity and Born charges with their ground state (10 atoms, 5×5×5 k-mesh, further k-points of its own for the field's response, spin-polarised): 19 s on 16 vCPUs (AMD EPYC).", "phono3py and FourPhonon, phonon Boltzmann transport with three-phonon scattering and randomly sampled four-phonon processes, after a fit of force constants to given forces (10 atoms, 1,089 three-phonon q-points): 4.2 min on 16 vCPUs (AMD EPYC).", "Together these used 9.5 vCPU-hours."]}}